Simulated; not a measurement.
{"property": "adsorption energy", "adsorbate": "TaF5", "adsorbate_name": "tantalum pentafluoride", "adsorbate_formula": "F5Ta", "surface": "bare NiSi(010), in the setting Pnma, whose b is the shortest axis", "series": ["Adsorption of compounds of Ta on bare NiSi(010), in the setting Pnma, whose b is the shortest axis, changing the ligands", "Adsorption of TaF5 on bare silicides and aluminides, changing the compound"], "definition": "The energy of the slab with one adsorbate, less those of the relaxed clean slab and the free adsorbate, so that a negative one means binding. It has no zero-point, thermal or spin–orbit term.", "method": "Plane-wave PAW DFT, with a dipole correction and Gaussian smearing of 0.2 eV, extrapolated to none. r²SCAN+rVV10 relaxed the slabs at a cutoff of 570 eV with a shifted 2×2 mesh, and their energies are single points with a shifted 3×3 mesh. rev-vdW-DF2 and vdW-DF2 each relaxed the lowest structure and its references again, with no search of its own (so a looser form may be lower in it) and with the slab scaled to its own lattice, at 510 eV (570 for vdW-DF2). The free adsorbate is in a box, at Γ with 0.01 eV of smearing. The DFT code's cutoffs are the middle of a smooth edge, and its single points have its search for lower electronic states. The slab's runs have no spin.", "slab": "The slab was cut from the bulk crystal, with 5 atomic layers. The lowest 2 are held at the bulk's places. Its cell has 40 Ni and 40 Si, and one adsorbate on one side, which is 0.89 per nm².", "search": "The learned potential PET-MAD with D3 and another learned potential proposed poses from 208 starts and 48 further moves. DFT took a few steps in 10 trials, and went on to relax 4. The search was for the whole molecule, and didn't look for its reactions, whose products may lie much lower. Starts were put in contact, so a barrier may lie between the gas and a structure here.", "known_errors": "This sort of face wasn't checked against measurements. On others r²SCAN+rVV10 mostly bound small adsorbates too strongly, with mean errors of 23% for atoms, radicals and CO on bare metals, 31% for other molecules there and 41% on bare conducting compounds. Against the RPA on its own structures, on Cu, Ru, Mo and TiN, r²SCAN+rVV10 bound molecules more strongly by 0.42 eV on average (44%, in 38 cases), and atoms and radicals by 0.45 eV (12%, in 17). rev-vdW-DF2 did so by 21% and 13%. In 70 random cases, two searches that were at least as thorough as this one differed by over 0.05 eV in five (by up to 1.2 eV, or about 50%), and in a sixth only one of them found a minimum with the molecule whole. So a lower structure is missed in a few per cent or more. In 25 cases, 1.3 to 2 times the area moved the energy by 0.02 eV on average (1%), and 0.19 at most. On ten metallic faces two more held layers moved CO's and O's energies by 0.06 eV on average (2%), and by 0.13 at most.", "notes": ["This five-layer slab takes a (1×2) distortion of up to 0.5 Å, which is calculated and not a measured one, and an adsorbate can change it.", "The energies count from a single molecule, but its vapour can be largely dimers or larger clusters, from which it would bind less strongly.", "Relaxed again without the adsorbate, the slab ended 0.09 eV below its first form in r²SCAN+rVV10, and the energies count from that lower one. The search was then made again on the lowered slab, and its counts are of that second one."], "doubts": ["Some of these results are doubtful; see the notes after them."], "adsorption_energy_eV": {"r²SCAN+rVV10": -1.59, "rev-vdW-DF2": -1.14, "vdW-DF2": -0.67}, "agreement": "The 3 functionals agree on the sign. They span 0.92 eV, or 58% of r²SCAN+rVV10's value.", "lower_product_from_another_start": {"about": "So in r²SCAN+rVV10 the whole adsorbate is at best metastable. The barrier to this wasn't calculated and may be high, and other products may lie lower.", "binding": "It is split into F4Ta (bonded to the surface's Si) and F (bonded to the surface's Si). Within the adsorbate 1 Ta–F bond opened. Within the slab 4 Ni–Si bonds opened.", "energy_from_the_same_zero_eV": {"r²SCAN+rVV10": -1.89, "rev-vdW-DF2": null, "vdW-DF2": null}, "why_null": {"rev-vdW-DF2": "Its slab has another form than the clean one, and like forms are much higher or lower in that functional, so its energy there probably isn't that of the reaction alone.", "vdW-DF2": "Its slab has another form than the clean one, and like forms are much higher or lower in that functional, so its energy there probably isn't that of the reaction alone."}}, "in_r²SCAN+rVV10": {"geometry": {"about": "A bond here is a distance within 0.4 Å of the sum of two covalent radii, or 0.3 Å with H.", "binding": "Its Ta is bonded to 1 Ni of the surface; 1 of its F is bonded to 1 Si of the surface; 1 of its F is bonded to 1 Ni of the surface.", "bonds_to_the_surface": {"adsorbate Ta (which had bonds to 5 F) to surface Ni": {"ang": [2.53], "bond_index_ICOBI": [0.5]}, "adsorbate F (which had bonds to 1 Ta) to surface Si": {"ang": [1.71], "bond_index_ICOBI": [0.45]}, "adsorbate F (which had bonds to 1 Ta) to surface Ni": {"ang": [2.21], "bond_index_ICOBI": [0.08]}}, "height_of_its_lowest_F_over_the_outermost_Ni_and_Si_ang": 1.32, "its_most_changed_bonds_free_and_adsorbed_ang": {"Ta–F": [[1.877, 2.255], [1.842, 1.93], [1.842, 1.927], [1.877, 1.837]]}, "largest_move_in_the_slab_but_for_H_ang": {"Si": 0.28}, "shortest_distance_to_its_periodic_images_ang": 6.39}, "parts_of_the_energy_eV": {"straining_the_slab": 0.23, "straining_the_adsorbate": 3.01, "between_its_periodic_images_without_the_slab": -0.01, "joining_the_two_in_those_shapes": -4.82}, "rVV10's_term_within_the_whole_eV": -0.43, "bader_charges_e": {"net_on_the_adsorbate's_atoms": -0.64, "at_its_closest_bonds_before_and_after": {"adsorbate Ta (which had bonds to 5 F)": [3.2, 2.89], "surface Si": [0.37, 0.97], "adsorbate F (which had bonds to 1 Ta)": [-0.66, -0.87], "surface Ni": [-0.41, -0.71]}}, "dipole_of_the_free_adsorbate_debye": 0.01, "work_function_clean_and_covered_eV": [4.69, 5.18], "d_band_centre_of_the_clean_site_from_the_fermi_level_eV": {"Ni": -1.92}, "vibrations": {"about": "Harmonic and unscaled. The slab is fixed but for atoms bonded to the adsorbate (unless 6.5 or more times as heavy as their partner), so some modes are partly the slab's. The zero-point change is with all of it fixed. The adsorbed list has only modes with over 12% of their kinetic energy on the adsorbate, so it may lack the Ni–Ta stretching against the surface, in which mostly the slab's lighter atom moves. Modes against the surface are rough, and those under 100 cm⁻¹ aren't listed.", "free_per_cm": [738, 713, 711, 660, 649, 280, 279, 237, 204, 203, 104, 102], "adsorbed_per_cm": [706, 663, 625, 564, 545, 312, 294, 277, 256, 240, 228, 214, 205, 186, 179, 163, 157, 141, 135, 116, 103], "change_of_zero_point_energy_on_adsorption_eV": 0.01}, "other_relaxed_structures": [{"binding": "Its Ta is bonded to 1 Si of the surface; 1 of its F is bonded to 1 Si of the surface. Within the slab 4 Ni–Si bonds opened.", "closest_bonds": ["adsorbate Ta (which had bonds to 5 F) to surface Si, 2.68 Å", "adsorbate F (which had bonds to 1 Ta) to surface Si, 1.70 Å"], "energy_from_the_same_zero_eV": -1.54}], "structure": {"about": "In Å, from the slab's nearest atom, with z along the outward normal.", "cell_ang": [[10.179, 0.0, 0.0], [0.0, 11.095, 0.0], [0.0, 0.0, 28.0]], "adsorbate": ["Ta 0.88 -1.62 2.44", "F 2.77 -1.26 2.42", "F 1.10 -3.28 3.20", "F 0.87 -0.47 3.90", "F 0.32 0.40 1.63", "F -1.04 -1.71 2.62"], "nearest_atoms_of_the_slab": ["Si 0.00 0.00 0.00", "Ni -1.41 -2.11 0.48", "Ni 3.56 -2.03 0.42", "Ni 1.03 -2.05 -0.05", "Ni 1.16 1.60 -1.31", "Si 2.33 -4.06 0.19", "Si -0.22 -4.17 0.20", "Ni -1.39 1.32 -1.25", "Si 2.34 -0.53 -1.12", "Si 5.04 -0.15 -0.19", "Si -2.76 -4.05 0.22", "Si 2.42 3.08 -0.13"]}}, "as_the_other_functionals_relaxed_it": {"rev-vdW-DF2": {"lattice_longer_by_percent": 0.9, "binding": "Its Ta is bonded to 1 Ni of the surface; 1 of its F is bonded to 1 Si of the surface.", "bond_from_its_Ta_to_Ni_ang": 2.58}, "vdW-DF2": {"lattice_longer_by_percent": 4.0, "binding": "Its Ta is bonded to 1 Ni of the surface; 1 of its F is bonded to 1 Si of the surface. Within the slab 1 Ni–Si bond formed.", "bond_from_its_Ta_to_Ni_ang": 2.71, "clean_slab's_largest_move_from_r²SCAN+rVV10's_scaled_one_ang": 0.5}}, "orbital_levels_from_the_vacuum_eV": {"about": "An empty level within 1.2 eV of the vacuum is left out.", "r²SCAN+rVV10": {"free_adsorbate": {"highest_filled": -10.66, "lowest_empty": -3.19}}}, "notes_on_the_results": {"doubts": ["It counts as whole, but has 1 Ta–F bond stretched by over 18%, and so has gone part of the way to a reaction."]}, "runs_below": "They are those on the slab with its adsorbate, and any that ran out of memory. The references' had like inputs, and are left out with their warnings. The first steps were stopped after six on purpose, which the DFT code can call a failure.", "run_times": ["relaxations with a learned potential, and not DFT, 2 runs (86 atoms): 21 to 28 s each on one shared H100.", "search for poses with the learned potential PET-MAD-S 1.6.0 and D3, 2 runs (86 atoms): 1,004 to 1,173 s each on 16 vCPUs (AMD EPYC).", "r²SCAN+rVV10 first steps from several poses in the DFT code, 7 runs (86 atoms): 421 to 1,914 s each on 8 vCPUs (AMD EPYC, Intel Xeon).", "r²SCAN+rVV10 relaxation, 7 runs (86 atoms): 83 to 522 s each on 8 vCPUs (AMD EPYC, Intel Xeon).", "r²SCAN+rVV10 forces at displaced structures, for vibrations, in the DFT code, 2 runs (86 atoms): 3,654 to 7,181 s each on 8 vCPUs (AMD EPYC, Intel Xeon).", "run in the DFT code that needed more memory, 2 runs: 763 to 1,229 s each on 8 vCPUs (AMD EPYC, Intel Xeon).", "r²SCAN+rVV10 single point, 2 runs (86 atoms): 298 to 1,306 s each on 16 vCPUs (AMD EPYC, Intel Xeon).", "r²SCAN+rVV10 single point, 5 runs (86 atoms): 365 to 757 s each on 8 vCPUs (AMD EPYC, Intel Xeon).", "rev-vdW-DF2 relaxation, 2 runs (86 atoms): 201 to 416 s each on 8 vCPUs (AMD EPYC).", "rev-vdW-DF2 single point, 2 runs (86 atoms): 134 to 358 s each on 8 vCPUs (Intel Xeon).", "vdW-DF2 relaxation, 2 runs (86 atoms): 229 to 310 s each on 8 vCPUs (AMD EPYC, Intel Xeon).", "vdW-DF2 single point, 2 runs (86 atoms): 114 to 171 s each on 8 vCPUs (AMD EPYC, Intel Xeon)."]}